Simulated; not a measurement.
{"series": "Al in conducting nitrides, on a metal's site", "what_changes": "the host", "about": "These values are gathered from the members' own records, and the series may have further members that aren't given here. A pair of members is compared in the methods that have both. The methods disagree on it if two put it in opposite orders, each by more than any stated margin, and it's otherwise too close to tell if one is within that margin. Signs are counted likewise. A percentage is null where the mean size is within the margin. Agreement between methods doesn't show that they're right.", "quantities": [{"quantity": "the solution energy from the guest's element, with the replaced atom going to its own pure element, in eV", "methods_and_checks": ["Calculated in the DFT code at 0 K, at r²SCAN's structures, which began from a learned potential's search. The other methods are single points. These solution energies haven't been checked against measurements."], "members": [{"member": "TiN (Ti site)", "r²SCAN": 1.64, "PBEsol": 1.74, "RPBE": 1.58, "optB86b-vdW": 1.65}, {"member": "Ti₂N (Ti site)", "r²SCAN": 1.95, "PBEsol": 1.89, "RPBE": 1.83, "optB86b-vdW": 1.85}, {"member": "ordered Ti₂CN (Ti site)", "r²SCAN": 2.25, "PBEsol": 2.33, "RPBE": 2.16, "optB86b-vdW": 2.24}, {"member": "V₂N (V site)", "r²SCAN": 1.27, "PBEsol": 1.28, "RPBE": 1.21, "optB86b-vdW": 1.25}, {"member": "hexagonal VN (V site)", "r²SCAN": 2.52, "PBEsol": 2.5, "RPBE": 2.29, "optB86b-vdW": 2.4}, {"member": "ZrN (Zr site)", "r²SCAN": 2.44, "PBEsol": 2.49, "RPBE": 2.32, "optB86b-vdW": 2.42}, {"member": "Nb₂N (Nb site)", "r²SCAN": 1.31, "PBEsol": 1.31, "RPBE": 1.23, "optB86b-vdW": 1.3}, {"member": "Nb₄N₃ (Nb site)", "r²SCAN": 0.86, "PBEsol": 0.96, "RPBE": 0.83, "optB86b-vdW": 0.87}, {"member": "hexagonal NbN (Nb site)", "r²SCAN": 2.76, "PBEsol": 2.47, "RPBE": 2.4, "optB86b-vdW": 2.49}, {"member": "orthorhombic MoN (Mo site)", "note": "Its own record lists a doubt.", "r²SCAN": -0.37, "PBEsol": -0.26, "RPBE": -0.35, "optB86b-vdW": -0.33}, {"member": "tetragonal Mo₂N (Mo site)", "note": "Its own record lists a doubt.", "r²SCAN": -0.61, "PBEsol": -0.45, "RPBE": -0.56, "optB86b-vdW": -0.5}, {"member": "HfN (Hf site)", "r²SCAN": 2.1, "PBEsol": 2.19, "RPBE": 1.99, "optB86b-vdW": 2.1}, {"member": "Ta₂N (Ta site)", "r²SCAN": 1.38, "PBEsol": 1.37, "RPBE": 1.28, "optB86b-vdW": 1.36}, {"member": "Ta₄N₅ (Ta site)", "r²SCAN": 0.25, "PBEsol": 0.74, "RPBE": 0.48, "optB86b-vdW": 0.54}, {"member": "Ta₅N₆ (Ta site)", "note": "Its own record lists a doubt.", "r²SCAN": -0.81, "PBEsol": -0.41, "RPBE": -0.59, "optB86b-vdW": -0.57}, {"member": "ordered Ta₄N₃ (Ta site)", "note": "Its own record lists a doubt.", "r²SCAN": 0.78, "PBEsol": 0.97, "RPBE": 0.78, "optB86b-vdW": 0.85}, {"member": "ordered TiTaN₂ (Ta site)", "r²SCAN": -0.24, "PBEsol": 0.17, "RPBE": -0.03, "optB86b-vdW": 0.01}, {"member": "ordered TiTaN₂ (Ti site)", "r²SCAN": 1.42, "PBEsol": 1.72, "RPBE": 1.45, "optB86b-vdW": 1.58}, {"member": "ε-TaN (Ta site)", "note": "Its own record lists a doubt.", "r²SCAN": 1.43, "PBEsol": 1.36, "RPBE": 1.3, "optB86b-vdW": 1.31}, {"member": "θ-TaN (Ta site)", "r²SCAN": 2.7, "PBEsol": 2.5, "RPBE": 2.33, "optB86b-vdW": 2.49}, {"member": "NbO-type WN (W site)", "r²SCAN": 0.63, "PBEsol": 0.75, "RPBE": 0.68, "optB86b-vdW": 0.65}, {"member": "tetragonal W₂N (W site)", "note": "Its own record lists a doubt.", "r²SCAN": -0.63, "PBEsol": -0.55, "RPBE": -0.62, "optB86b-vdW": -0.56}], "agreement": {"margin": 0.05, "all methods": {"on_each_member's_sign": {"agree": 21, "disagree": 1}, "on_each_pair's_order": {"agree": 213, "disagree": 1, "too_close_to_tell": 17}}, "PBEsol against r²SCAN": {"on_each_member's_sign": {"agree": 21, "disagree": 1}, "on_each_pair's_order": {"agree": 214, "disagree": 1, "too_close_to_tell": 16}, "mean_difference": 0.0927, "mean_absolute_difference_as_percent_of_the_mean_size": 11.0, "mean_absolute_difference_in_changes_between_members_as_percent_of_their_mean_size": 15.6}, "RPBE against r²SCAN": {"on_each_member's_sign": {"agree": 21, "disagree": 0, "too_close_to_tell": 1}, "on_each_pair's_order": {"agree": 219, "disagree": 0, "too_close_to_tell": 12}, "mean_difference": -0.0473, "mean_absolute_difference_as_percent_of_the_mean_size": 8.8, "mean_absolute_difference_in_changes_between_members_as_percent_of_their_mean_size": 13.1}, "optB86b-vdW against r²SCAN": {"on_each_member's_sign": {"agree": 21, "disagree": 0, "too_close_to_tell": 1}, "on_each_pair's_order": {"agree": 221, "disagree": 0, "too_close_to_tell": 10}, "mean_difference": 0.0168, "mean_absolute_difference_as_percent_of_the_mean_size": 7.1, "mean_absolute_difference_in_changes_between_members_as_percent_of_their_mean_size": 11.7}}}, {"quantity": "the migration barrier of the guest and a vacancy as a pair, along the easiest direction, in eV"}, {"quantity": "the activation energy at a fixed concentration of vacancies, in eV"}, {"quantity": "the binding energy of the lowest pair of the guest and a vacancy, positive where they attract, in eV"}]}